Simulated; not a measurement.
{"formula": "SbP3O9", "space_group": "Cc", "property": "Seebeck coefficient against doping and temperature", "of": {"carriers": "electrons"}, "method": {"name": "Boltzmann equation at a constant relaxation time, on r²SCAN's bands with spin–orbit coupling", "program": "The DFT code and BoltzTraP2 26.3.1", "known_error": "In our only tests with gaps over 1 eV in r²SCAN, on three oxides and TiCoSb, whose gaps reach 2.2 eV, it fell short of all 14 measured coefficients, typically by a third. Our checks add no k-points between the lines that a note describes, so a value can occasionally be off by several times what they show, above all where many bands cross near an edge, as in a supercell."}, "notes": ["Each mass is that of one parabolic band with as many electrons and the same conductivity or Seebeck coefficient.", "The values without an axis are for grains of all orientations side by side. In so low a symmetry the axes are the conductivity's principal ones, which are found anew at each doping and temperature.", "While one sign of carrier conducts, the coefficient depends on how the relaxation time changes with energy, and not on its length. The second set of values has scattering in proportion to the density of states, which in doped crystals missed measurements by more, nearly always falling short, and sometimes had the wrong sign.", "The highest power factor is sought among the dopings of 10¹⁷ to 10²¹ per cm³ that give the coefficient the carriers' own sign, and leave the Fermi level within 0.5 eV of the gap.", "Doping only moves the Fermi level in the static crystal's bands, which is crude at 10²¹ per cm³. Phonon drag and polarons are left out, and whether the crystal can be so doped or so heated isn't calculated.", "The remaining notes are on the crystal's structure and ground state.", "The gap in r²SCAN is typically 20 to 30% too narrow, by our tests."], "caution": "The crystal's structure or ground state is in some doubt; see the notes after the results.", "values": {"net_doping_per_cm3": [1e+18, 1e+19, 1e+20, 1e+21], "seebeck_coefficient_microvolt_per_K": {"300 K": [-584, -388, -203, -73], "600 K": [-682, -484, -289, -107], "900 K": [-720, -522, -324, -127]}, "seebeck_coefficient_with_scattering_by_density_of_states_microvolt_per_K": {"300 K": [-515, -318, -131, -20], "600 K": [-612, -414, -220, -59], "900 K": [-667, -469, -273, -91]}, "seebeck_coefficient_by_axis_microvolt_per_K": {"best conducting": {"300 K": [-593, -396, -212, -83], "600 K": [-693, -495, -300, -114], "900 K": [-727, -529, -331, -132]}, "second": {"300 K": [-566, -368, -180, -35], "600 K": [-650, -451, -255, -70], "900 K": [-690, -491, -294, -98]}, "third": {"300 K": [-580, -383, -196, -62], "600 K": [-676, -478, -283, -106], "900 K": [-721, -523, -325, -135]}}, "conductivity_over_relaxation_time_1e18_per_ohm_m_s": {"300 K": [0.016, 0.16, 1.5, 10], "600 K": [0.011, 0.11, 1.1, 8.0], "900 K": [0.0081, 0.081, 0.79, 6.4]}, "conductivity_over_relaxation_time_by_axis_1e18_per_ohm_m_s": {"best conducting": {"300 K": [0.031, 0.3, 2.9, 22], "600 K": [0.023, 0.23, 2.2, 18], "900 K": [0.018, 0.18, 1.7, 14]}, "second": {"300 K": [0.012, 0.12, 1.1, 5.1], "600 K": [0.0068, 0.067, 0.63, 3.7], "900 K": [0.0043, 0.043, 0.41, 2.8]}, "third": {"300 K": [0.0053, 0.052, 0.49, 2.9], "600 K": [0.0034, 0.034, 0.33, 2.3], "900 K": [0.0025, 0.025, 0.24, 1.9]}}, "fermi_level_above_the_conduction_band_bottom_eV": {"300 K": [-0.11, -0.05, 0.02, 0.13], "600 K": [-0.29, -0.17, -0.05, 0.1], "900 K": [-0.5, -0.32, -0.14, 0.07]}, "conductivity_mass_in_electron_masses": {"300 K": [1.8, 1.8, 1.9, 2.8], "600 K": [2.5, 2.6, 2.6, 3.5], "900 K": [3.5, 3.5, 3.6, 4.4]}, "seebeck_mass_in_electron_masses": {"300 K": [2.0, 2.0, 2.1, 2.5], "600 K": [2.2, 2.2, 2.2, 1.9], "900 K": [1.9, 1.9, 1.9, 1.6]}, "highest_power_factor_over_relaxation_time_1e10_W_per_m_K2_s": {"300 K": 7.0, "600 K": 12, "900 K": 12}, "doping_at_that_power_factor_per_cm3": {"300 K": 3e+20, "600 K": 4e+20, "900 K": 5e+20}, "seebeck_coefficient_at_that_power_factor_microvolt_per_K": {"300 K": -130, "600 K": -178, "900 K": -193}, "gap_of_these_bands_eV": 5.09}, "structure": {"cell": {"a": 13.938, "b": 6.595, "c": 10.267, "beta": 124.76}, "sites": [["Sb", "4a", 0, 0.2667, 0], ["P", "4a", 0.17, 0.1424, 0.8796], ["P", "4a", 0.2449, 0.4263, 0.736], ["P", "4a", 0.3437, 0.0611, 0.6758], ["O", "4a", 0.0614, 0.2432, 0.8481], ["O", "4a", 0.1601, 0.0357, 0.2872], ["O", "4a", 0.1215, 0.5066, 0.1158], ["O", "4a", 0.2504, 0.3171, 0.8776], ["O", "4a", 0.2647, 0.2514, 0.6465], ["O", "4a", 0.248, 0.1035, 0.0682], ["O", "4a", 0.3408, 0.5755, 0.8029], ["O", "4a", 0.402, 0.0038, 0.3461], ["O", "4a", 0.42, 0.1045, 0.6219]], "relaxed_in": "r²SCAN", "starting_structure": "a calculated one from the Alexandria database"}, "ground_state": {"method": "r²SCAN", "program": "dft", "energy_above_hull_meV_per_atom": 0, "magnetic_order": "none"}, "notes_on_the_results": {"notes": ["The bands have a gap of 5.09 eV, against a gap of 5.17 eV without spin–orbit coupling.", "Within 0.3 eV of their bottom, the conduction bands have minima at the zone-boundary point k = (1, 0, 0) (one valley). Here k is in the reciprocal axes of the conventional cell. Valleys with a barrier of under 15 meV between them count as one. Where two bands cross, the interpolation can make the crossing look like a valley.", "The sums count the calculated bands' states within 1.2 eV of the band edges, with BoltzTraP2's limit on the Fermi function's argument (fd._FD_XMAX) set to 60. For the second set, our script finds the mean squared velocity at each energy in bins of 0.005 meV, on up to eight randomly shifted k-meshes.", "BoltzTraP2 interpolated the bands from 410 k-points that symmetry leaves distinct, and misses further points near the edges by about 1 meV. The crystal's lattice planes lie up to 8.4 Å apart, so each k-point near a band edge was put on a line of 16 across the zone, at right angles to those planes. As a check, the sums were repeated with lines of half as many, and with a Fourier series that is smoother from one line to the next, each time with other random shifts. That changes the given tables of Seebeck coefficients and conductivities by 2% or less, with a coefficient's size taken as at least 86 μV/K and at most 500.", "The remaining notes are on the crystal's structure and ground state.", "The crystal's relaxation moved far from the starting structure."]}, "run_times": {"this_property": ["r²SCAN+SOC single point with band energies, 2 runs (26 atoms, 30 k-points): 49 s (bands at 35 k-points) and 3.0 min (bands at 125 k-points) on 16 vCPUs (AMD EPYC).", "r²SCAN+SOC single point with band energies, 2 runs (26 atoms, 30 k-points, bands at 148 k-points): 8.0 to 8.4 min each on 16 vCPUs (Intel Xeon).", "BoltzTraP2, band interpolation and Boltzmann transport, 3 runs (26 atoms, 24 bands): from 33 s to 39 s (both of those: 410 irreducible k-points) on 4 vCPUs (AMD EPYC), summing to 1.8 min.", "BoltzTraP2, band interpolation and search for valleys (26 atoms, 24 bands, 120 irreducible k-points): 3 s on 4 vCPUs (AMD EPYC).", "Together these used 5.5 vCPU-hours."]}}